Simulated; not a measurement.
{"formula": "Mg4MnSe5", "space_group": "I-4", "property": "refractive index and optical absorption", "method": {"name": "r²SCAN+rVV10 by independent particles, moved to HSE06's gap, without excitons, local fields, phonons or spin–orbit coupling", "program": "dft", "known_error": "We have no test on magnets, and in our tests on 54 other crystals with direct gaps over 1.2 eV, it missed the refractive index measured below the gap by 3% on average."}, "notes": ["In a magnet one shift for all transitions is crude, and those within an ion's own shell, which colour many such crystals, are missing.", "The onsets share the error of HSE06's gap. In our tests on eight chalcogenides of divalent manganese, HSE06 missed the measured gap by 0.3 eV on average, and was about 1 eV too narrow in the one oxide.", "The remaining notes are on the crystal's structure and ground state.", "Without a U, the gap in r²SCAN+rVV10 of a compound with moments on an open d shell can be several times too narrow.", "r²SCAN+rVV10 can choose the wrong magnetic order, or give one to a crystal that really has none."], "caution": "Some of these results are doubtful; see the notes after them.", "structure": {"cell": {"a": 9.348, "c": 5.913}, "sites": [["Mg", "8g", 0.1002, 0.2994, 0.4993], ["Mn", "2a", 0, 0, 0], ["Se", "2c", 0, 0.5, 0.25], ["Se", "8g", 0.0988, 0.8013, 0.7525]], "relaxed_in": "r²SCAN+rVV10", "starting_structure": "a calculated one, made by putting other elements into a structure from the Materials Project or the Crystallography Open Database and relaxing it with the learned potential PET-OMat"}, "values": {"refractive_index_at_long_wavelengths": 2.13, "electronic_permittivity": 4.52, "refractive_index_at_589_nm": 2.21, "birefringence_at_long_wavelengths": 0.0, "birefringence_at_589_nm": 0.001, "abbe_number": 17, "onset_of_direct_absorption_at_1_per_μm_eV": 3.43, "onset_above_band_gap_eV": 0.08, "onset_of_direct_absorption_at_10_per_μm_eV": 4.57, "direct_absorption_at_589_nm_per_μm": 0, "efficiency_of_an_ideal_solar_cell_0.5_μm_thick_by_direct_absorption_percent": 1.6}, "ground_state": {"method": "r²SCAN+rVV10", "program": "dft", "energy_above_hull_meV_per_atom": 31, "magnetic_order": "antiferromagnetic", "kind_of_order_is_decided_in_this_method": false}, "notes_on_the_results": {"notes": ["Every transition is moved up by 0.55 eV, which makes the least direct gap 3.35 eV, as in HSE06. That is also its band gap.", "The transition across r²SCAN+rVV10's least direct gap is allowed: its Kane energy 2|p|²/m is 2.00 eV, as a mean over polarisations (1.9 across c and 2.3 along c). Another strong transition lies only 0.07 eV higher, and isn't counted.", "The polarisations' onsets lie close together: their spread, from where one reaches 1 per μm to where all do, is 0.07 eV.", "Up to 10 eV, the mean ε₂, smoothed, has peaks of 6.0 at 5.3 eV, 8.9 at 6.7 eV and 7.7 at 8.3 eV.", "The order of its spins splits polarisations that the given structure makes alike, so the spread of the onsets is unsure, and the birefringence may owe something to that order.", "The remaining notes are on the crystal's structure and ground state.", "The magnetic order is undecided, since the lowest states are too close to rank with confidence.", "The gap depends on the order: in r²SCAN+rVV10 and on the same k-points, another state, with a net moment of 5.0 μB per formula unit, has a gap that is 0.21 eV narrower."]}, "run_times": {"this_property": ["HSE06 single point with band energies (20 atoms, 18 k-points, bands at 6 k-points, spin-polarised): 1.8 min on 32 vCPUs (AMD EPYC).", "r²SCAN+rVV10 single point with independent-particle optics, 2 runs (20 atoms, 96 k-points, spin-polarised): 87 s (1 k-point for the optics, 51 empty bands) and 47 min (104 empty bands) on 16 vCPUs (AMD EPYC).", "Together these used 14 vCPU-hours."]}}